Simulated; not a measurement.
{"formula": "Fe2Sn(PO4)3", "space_group": "R-3c", "property": "relaxed structure and formation energy", "method": {"name": "r²SCAN+U (U = 2.5 eV on Fe)", "program": "dft", "known_error": "On oxides and halides with a U in our tests, it missed measured formation enthalpies by 0.03 eV per atom and volumes by 1% on average. Its competing phases and elements may have used any of our builds. Put on one zero, their energies agreed within 0.13 meV per atom in nine of ten, but about one magnetic run in fifty ended in another state."}, "notes": ["A learned potential took the relaxation's first steps, and DFT finished it. No distortion of lower symmetry was looked for, except any that an order of spins or orbitals brings, so the crystal may be unstable against one.", "The values with spin–orbit coupling rest on a further run, with no atom moved and the spins started along c. All the others leave it out.", "The hull is built from a list of measured and predicted phases of these elements, in the same method. Most of those were relaxed by a learned potential and then loosely by DFT, which in a few left the potential's cell as it was.", "The energies of the metals with a U, and of O₂, F₂ and Cl₂, each have a shift that is fitted to measured formation enthalpies.", "A label such as O1 counts that element's sites, in the structure's order.", "The formation energy is relative to Fe's fitted energy, grey Sn, black P (measured enthalpies usually start from red P or else from white P, which lies higher) and O₂'s fitted energy.", "In our tests on oxides, the gap in r²SCAN with a U missed measured ones by 0.5 eV on average, and was about as often too wide as too narrow.", "r²SCAN+U can choose the wrong magnetic order, or give one to a crystal that really has none."], "caution": "Some of these results are doubtful; see the notes after them.", "values": {"formation_energy_eV_per_atom": -2.135, "energy_above_hull_meV_per_atom": 101, "band_gap_eV": 0.46, "gap_is_direct": false, "least_direct_gap_eV": 0.66, "density_g_per_cm3": 3.75, "volume_Å3_per_atom": 12.68, "magnetic_order": "antiferromagnetic", "kind_of_order_is_decided_in_this_method": true, "net_moment_μB_per_formula_unit": 0.0, "formation_energy_with_spin_orbit_eV_per_atom": -2.133, "band_gap_with_spin_orbit_eV": 0.46, "dimensions_of_bonding": 3, "is_polar": false, "nearest_neighbours_Å": {"P–O": 1.51, "Fe–O": 1.92, "Sn–O": 2.27}, "neighbours": {"Fe": "6 O (3 at 1.92 and 3 at 2.10 Å) [FeO₆ octahedron, angles 76 to 100°]", "Sn": "6 O at 2.27 Å", "P": "4 O (2 at 1.51 and 2 at 1.56 Å)", "O1": "1 P at 1.51 Å and 1 Fe at 1.92 Å (P–O–Fe 151°)", "O2": "1 P at 1.56 Å, 1 Fe at 2.10 Å and 1 Sn at 2.27 Å"}, "shortest_distances_of_other_pairs_Å": {"Fe–Sn": 3.17}, "lowest_mixture_of_other_formulas": [{"formula": "Fe7(PO4)6", "space_group": "P-1", "share_of_atoms": 0.514, "formation_energy_eV_per_atom": -2.199, "structure_is_from": "the Materials Project"}, {"formula": "SnP2O7", "space_group": "P-1", "share_of_atoms": 0.347, "formation_energy_eV_per_atom": -2.341, "structure_is_from": "the Materials Project"}, {"formula": "Fe2P2O7", "space_group": "P2_1/c", "share_of_atoms": 0.076, "formation_energy_eV_per_atom": -2.231, "structure_is_from": "the Materials Project"}, {"formula": "SnO2", "space_group": "P4_2/mnm", "share_of_atoms": 0.062, "formation_energy_eV_per_atom": -1.968, "structure_is_from": "the Materials Project"}], "energy_above_that_mixture_meV_per_atom": 101}, "structure": {"cell": {"a": 8.605, "c": 21.36}, "sites": [["Fe", "12c", 0, 0, 0.1486], ["Sn", "6b", 0, 0, 0], ["P", "18e", 0.2931, 0, 0.25], ["O", "36f", 0.0001, 0.1976, 0.1905], ["O", "36f", 0.017, 0.1822, 0.9204]], "relaxed_in": "r²SCAN+U (U = 2.5 eV on Fe)", "before_relaxation": {"source": "a calculated one from the Alexandria database", "space_group": "R-3c", "cell": {"a": 8.682, "c": 21.68}, "sites": [["Fe", "12c", 0, 0, 0.1482], ["Sn", "6b", 0, 0, 0], ["P", "18e", 0.2915, 0, 0.25], ["O", "36f", 0.0018, 0.1976, 0.1908], ["O", "36f", 0.0185, 0.1835, 0.9196]]}}, "notes_on_the_results": {"notes": ["Through its 6 O, Fe shares a face with 1 Sn, and corners with 6 P. Through its 6 O, Sn shares faces with 2 Fe, and corners with 6 P. Through its 4 O, P shares corners with 4 Fe and 2 Sn.", "No other structure of this formula was found to lie lower.", "Occupations of the d shells' natural orbitals, out of 1 for each spin, with U = 2.5 eV on Fe: Fe, majority 1.00, 0.99 × 4 and minority 0.21 × 2, 0.10 × 2, 0.09.", "The electrons with a U may settle in several states, and this is the lowest that a search found in this cell.", "The band gap is indirect, from the zone-boundary point k = (0, 0, 1.5) to Γ. The least direct gap lies at a point near k = (0, 0, 0.6). Here k is in the reciprocal axes of the conventional cell."]}, "run_times": {"relaxation_and_ground_state": ["The learned potential PET-OMat, first guess at the structure, which DFT may not use (36 atoms): 13 s on 4 vCPUs (AMD EPYC).", "r²SCAN+U single point, 5 runs (36 atoms, spin-polarised): from 17 s (16 k-points, light settings) to 27 s (3×3×3 k-mesh) on 4 vCPUs (AMD EPYC), summing to 1.8 min.", "r²SCAN+U single point, 15 runs (spin-polarised): from 12 s (36 atoms, 50 k-points, light settings) to 33 s (72 atoms, 32 k-points, light settings) on 16 vCPUs (AMD EPYC), summing to 5.4 min.", "r²SCAN+U search for the lowest filling of the orbitals, 2 runs (36 atoms, 9 k-points, spin-polarised, light settings): 23 to 53 s each on 4 vCPUs (AMD EPYC).", "r²SCAN+U relaxation (36 atoms, 50 k-points, spin-polarised, 6 steps): 24 s on 16 vCPUs (AMD EPYC).", "r²SCAN+U single point (36 atoms, 50 k-points, light settings): 39 s on 4 vCPUs (AMD EPYC).", "r²SCAN+U single point with band energies, 4 runs (36 atoms, spin-polarised): from 14 s (3×3×3 k-mesh, bands at 10 k-points) to 48 s (108 k-points, bands at 69 k-points) on 16 vCPUs (AMD EPYC), summing to 2.1 min.", "r²SCAN+U+SOC single point with band energies (36 atoms, 3×3×3 k-mesh, bands at 10 k-points): 32 s on 16 vCPUs (AMD EPYC).", "Together these used 2.5 vCPU-hours."]}}